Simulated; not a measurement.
{"formula": "IrS2", "space_group": "Pnma", "property": "the band gap in LAK, TASK, mTASK or HLE17, semilocal stand-ins for a hybrid", "method": {"name": "a meta-GGA made for gaps, starting from the crystal as relaxed in r²SCAN", "program": "VASP 6.6.1", "settings": {"functional": "mTASK"}, "run_in": "mTASK", "in_general": "Each meta-GGA is self-consistent on the ground state's structure and magnetic order, without spin–orbit coupling. Against measured gaps, our mean signed errors for s–p semiconductors and for insulators over 4.5 eV were: TASK +0.1 and −0.5 eV, mTASK +0.4 and +0.5, LAK −0.2 and −2.4, HLE17 −0.3 and −1.7, and r²SCAN −0.6 and −2.5. All were low for oxides with empty d shells, and TASK averaged −0.7 in oxides and fluorides. VASP gives the levels, and our own scripts find the band edges. Any check in GPAW calls Libxc through a wrapper of our own for LAK and HLE17, and makes some of its PAW files afresh."}, "values": {"band_gap_in_mTASK_in_eV": 0.87, "excess_of_the_least_direct_gap_over_the_band_gap_in_mTASK_in_eV": 0.13}, "structure": {"cell": {"a": 19.947, "b": 3.58, "c": 5.655}, "sites": [["Ir", "4c", 0.0773, 0.25, 0.0733], ["Ir", "4c", 0.3039, 0.25, 0.0588], ["S", "4c", 0.1236, 0.25, 0.4531], ["S", "4c", 0.2633, 0.25, 0.6793], ["S", "4c", 0.3591, 0.25, 0.4366], ["S", "4c", 0.4914, 0.25, 0.7232]], "relaxed_in": "r²SCAN", "starting_structure": "a measured one from the Crystallography Open Database"}, "notes_on_the_results": {"notes": ["Band gap in mTASK, by VASP, on the structure that r²SCAN gave: 0.87 eV, indirect, from a point near k = (0, 0.16, 0.2) to Γ. The least direct gap is 0.99 eV, at Γ. Here k is in the reciprocal axes of the conventional cell.", "Band gap in r²SCAN itself, by our DFT code in the ground state: 0.63 eV, indirect, from a point near k = (0.08, 0.15, 0.19) to a point near k = (0, 0, 0.1)."]}, "run_times": {"this_calculation": ["VASP, mTASK ground state and band-edge search (24 atoms, 48 k-points): 23 min on 16 vCPUs (AMD EPYC)."]}}